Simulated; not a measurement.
{"stack_from_the_bottom_up": "Ru(0001) | about 7 Å of melt-quenched RuO2 | Ru(0001)", "subject": "The electrical resistance and the adhesion of a thin melt-quenched film between two conductors, as at the floor of a via in a chip's wiring.", "method": {"structure": "Plane-wave PAW r²SCAN in our DFT code, at 0 K, with a smooth cutoff centred on 540 eV and no spin–orbit coupling. The slab has 162 atoms and 76 Å², with vacuum beyond it and a dipole correction. Its crystals share one plane lattice, at which each bulk was relaxed along the normal. Each lead's outer planes keep that bulk's spacing, and the upper ones move as one block. The rest was relaxed with 12 k-points in the plane and 0.2 eV of Gaussian smearing, with spin. The samples were first relaxed without spin.", "search": "The film's atoms were placed at random and heated to 3000 K between frozen leads, at a chosen density, on the learned potential PET-MAD-XS. It was cooled at once or within up to 7 ps (with every mass set to 40 u), and then briefly warmed to 700 K with the leads and its thickness free. Of 45 such quenches, PET-MAD picked the lowest that kept both leads whole and were nowhere much ordered, or else the least ordered. r²SCAN relaxed 3, which can order one further, and its lowest is given. So they're small samples of a very fast quench, chosen against order, and neither the film's lowest form nor a deposited film.", "resistance": "Landauer transmission at zero bias between two semi-infinite perfect crystals, from plane-wave PAW DFT in our DFT code, in r²SCAN, PBEsol and LDA, all on one structure. The junction's potential comes from a slab of 294 atoms, with about 15 Å or more of each crystal, k-points that span 38 Å or more, a Gaussian smearing of 0.1 eV and no search for lower electronic states. Each crystal's potential comes from a bulk run of its own. The plane waves fade out smoothly around 540 eV in r²SCAN, 510 eV in PBEsol and 540 eV in LDA. The conductance per area, G, is averaged over the electrons' energies at 300 K, with the atoms at rest, and is summed over 74 inequivalent k-points in r²SCAN, on a fixed mesh of 12×12. With G₁ and G₂ the perfect crystals' ballistic conductances, the specific resistance is 1/G − (1/G₁ + 1/G₂)/2, a formula that takes the arriving electrons' directions to be randomised. G is both spins' sum, as if they mixed freely in the crystals. 1 fΩ m² is 10⁻¹⁵ Ω m².", "adhesion": "The stack is parted at the weakest rigid cut that was found, which may run through the film, along one of its faces or just inside a lead. The rigid work of separation leaves each half's atoms as they were. The potentials ranked 81 partings, and r²SCAN their best 2. The relaxed work is the same cut's, and is lowered by any energy that the quenched film frees by rearranging, so that cut or another may relax to much less. The whole film is also parted rigidly from each lead, which strips off any of its light atoms that have bonded to that lead, and can leave one with no neighbour. Each half keeps the stack's plane lattice, and for the relaxed work was shaken and relaxed by r²SCAN, with no search for reconstructions. The energies are single points with 24 k-points and 0.15 eV of smearing, extrapolated to none, each with a search for lower electronic states, which tries other magnetic orders in r²SCAN only. PBEsol and RPBE use r²SCAN's structures, scaled evenly to their own mean volume of the two leads."}, "checks_and_errors": {"resistance": "This method missed its lab check. On sharp joins of 27 pairs of elemental metals, the main method differed from the resistances measured in cold, mostly sputtered multilayers by a factor of 1.8 on average, with 16 too high, and several off by over threefold. A magnet counted by a quarter of the sum of its two spins' resistances. Without the 4 pairs that mix most in those samples the mean factor was 1.6. Where two pairs' measurements differ by over 75%, it ordered them rightly 83% of the time. Through a layer of h-BN it was many orders of magnitude under the one measurement, whose transferred sheet may not have been in clean contact. We found no usable measurement for a conducting liner, a residue or a compound's join. As a second code, SIESTA with TBtrans repeated 88 of our smaller junctions in PBEsol, on the same structures and by the same formula. Of those, 53 had a liner or residue, and 81 were drawn at random. It gave no result on 2 more. It hadn't finished 2 more. Our DFT code's whole resistance differed from SIESTA's by a median 1.9%, and by at most 17%.", "adhesion": "Works of adhesion missed our lab check, on 12 similar pairs, nearly all with Cu. Clean cells at 0 K differed from the measurements, most of which were made hot, by 99% of their size on average (10 too high).", "our_tests_of_these_stacks": "In 12 stacks without a quenched film, longer leads with refined k-points moved the resistance by under 4%, but by 9% through graphene, and in eight denser k-points moved the work by under 1%. The other samples show how much the arrangement matters. No wider repeat or slower quench was tried.", "limits": "Each sample is one small periodic patch, whose atoms are at rest. Semilocal functionals can make an oxide or a nitride conduct too well."}, "layers_in_r²SCAN": {"lower Ru": {"crystal": "hcp", "surface_cells": 12, "principal_strains_in_the_plane_percent": [0.0, 0.0], "strain_along_the_normal_percent": 0.0}, "RuO2": {"atoms": {"Ru": 14, "O": 28}, "atoms_per_nm2": 55.3, "range_of_their_heights_A": 5.94}, "upper Ru": {"crystal": "hcp", "surface_cells": 12, "principal_strains_in_the_plane_percent": [0.0, 0.0], "strain_along_the_normal_percent": 0.0, "least_angle_between_its_closest_rows_and_those_of_the_crystal_below_deg": 0}}, "resistance": {"by_method": {"r²SCAN": {"specific_resistance_fOhm_m2": 3.84, "conductance_per_fOhm_m2": 0.2256, "perfect_crystal's_ballistic_conductance_per_fOhm_m2": 1.69, "percent_of_channels_reflected": 86.7, "specific_resistance_by_spin_fOhm_m2": {"up": 7.17, "down": 8.26}, "change_in_the_resistance_on_every_other_k_point_percent": 0.0}, "PBEsol": {"specific_resistance_fOhm_m2": 2.37, "conductance_per_fOhm_m2": 0.3378, "perfect_crystal's_ballistic_conductance_per_fOhm_m2": 1.68, "percent_of_channels_reflected": 79.9, "specific_resistance_by_spin_fOhm_m2": {"up": 4.75, "down": 4.71}, "change_in_the_resistance_on_every_other_k_point_percent": 0.1}, "LDA": {"specific_resistance_fOhm_m2": 2.35, "conductance_per_fOhm_m2": 0.34, "perfect_crystal's_ballistic_conductance_per_fOhm_m2": 1.69, "percent_of_channels_reflected": 79.9, "specific_resistance_by_spin_fOhm_m2": {"up": 4.7, "down": 4.7}, "change_in_the_resistance_on_every_other_k_point_percent": 0.3}}, "range_across_methods_as_percent_of_their_mean": 52.3, "what_it_adds_to_a_via_of_10_by_10_nm_in_r²SCAN_ohm": 38.4, "spin": "r²SCAN's resistance is with spin, and with moments of up to 1.0 μB at or near the film. Without spin the same structure has 2.53 fΩ m² (34% less). PBEsol and LDA lost those moments, which may be an artefact of r²SCAN, so the value without spin is the one to compare across methods.", "r²SCAN_without_spin": {"specific_resistance_fOhm_m2": 2.53, "conductance_per_fOhm_m2": 0.3207, "perfect_crystal's_ballistic_conductance_per_fOhm_m2": 1.69, "percent_of_channels_reflected": 81.1, "change_in_the_resistance_on_every_other_k_point_percent": -0.2}}, "adhesion": {"the weakest cut": {"rigid_work_of_separation_J_m2": {"r²SCAN": 2.57, "PBEsol": 2.61, "RPBE": 1.66}, "relaxed_work_of_separation_J_m2": {"r²SCAN": 1.78, "PBEsol": 1.86, "RPBE": 0.89}, "where": "The cut leaves 6 O of the film below it and 22 O + 14 Ru above.", "work_functions_of_the_relaxed_faces_in_r²SCAN_eV": {"lower half": 6.08, "upper half": 4.65}}, "lower Ru | RuO2": {"rigid_work_of_parting_the_whole_film_from_that_lead_J_m2": {"r²SCAN": 5.19, "PBEsol": 5.38, "RPBE": 4.04}}, "RuO2 | upper Ru": {"rigid_work_of_parting_the_whole_film_from_that_lead_J_m2": {"r²SCAN": 5.26, "PBEsol": 5.45, "RPBE": 4.12}}}, "other_samples": [{"r²SCAN_energy_over_the_given_form_J_m2": 0.006, "r²SCAN_specific_resistance_fOhm_m2": 3.41, "r²SCAN_rigid_work_of_separation_J_m2": 2.5, "r²SCAN_relaxed_work_of_separation_J_m2": 1.92, "notes": ["The cut leaves 3 O of the film below it and 25 O + 14 Ru above.", "As the halves relaxed, 1 of the film's 42 atoms moved by over 0.5 Å, and the furthest went 0.6 Å."]}, {"r²SCAN_energy_over_the_given_form_J_m2": 0.011, "r²SCAN_specific_resistance_fOhm_m2": 2.71, "r²SCAN_rigid_work_of_separation_J_m2": 2.37, "r²SCAN_relaxed_work_of_separation_J_m2": 1.74, "notes": ["The cut leaves 3 O of the film below it and 25 O + 14 Ru above.", "As the halves relaxed, 7 of the film's 42 atoms moved by over 0.5 Å, and the furthest went 0.9 Å."]}], "bonds_and_charges_in_r²SCAN": {"RuO2": {"its_atoms": {"Ru": {"atoms": 14, "mean_bader_charge_e": 1.25, "mean_hirshfeld_moment_muB": 0.12}, "O": {"atoms": 28, "mean_bader_charge_e": -0.95, "mean_hirshfeld_moment_muB": 0.0}}, "their_neighbours": {"O-O": {"shortest_A": 2.37}, "O-Ru": {"shortest_A": 1.89, "within_2.53_A": {"for_each_atom": 3.6, "mean_A": 2.05}}, "Ru-O": {"shortest_A": 1.89, "within_2.53_A": {"for_each_atom": 4.6, "mean_A": 2.05}}, "Ru-Ru": {"shortest_A": 2.36, "within_3.48_A": {"for_each_atom": 5.1, "mean_A": 2.95}}}, "the_leads'_atoms_that_it_touches_beyond_that_range": {"Ru": {"atoms": 24, "mean_bader_charge_e": 0.36, "mean_hirshfeld_moment_muB": -0.01}}}, "the leads' deeper relaxed planes": {"lower Ru": {"Ru": {"atoms": 24, "mean_bader_charge_e": 0.01, "mean_hirshfeld_moment_muB": 0.0}}, "upper Ru": {"Ru": {"atoms": 24, "mean_bader_charge_e": 0.01, "mean_hirshfeld_moment_muB": 0.0}}}, "net_bader_charge_e_per_nm2": {"lower Ru": 6.3, "RuO2": -12.0, "upper Ru": 5.7}}, "notes": ["With only 14 heavy atoms, the film is too small to be called ordered or disordered.", "Of its 28 O atoms, the lower lead bonds to 8 and the upper to 8. So its formula is only what was put in, and its own metal has less O to itself than in bulk RuO2.", "As the halves relaxed, 1 of the film's 42 atoms moved by over 0.5 Å, and the furthest went 1.0 Å.", "In PBEsol and LDA: some or all of the moments that the run started with faded.", "The largest moment between the leads is 1.0 μB in r²SCAN, 0.1 μB in PBEsol and 0.0 μB in LDA.", "r²SCAN found moments of up to 1.0 μB in the stack, 1.9 μB in the upper half and 1.8 μB in the rigid upper half, counting the slab's far faces.", "RPBE found moments of up to 0.4 μB in the stack, 1.4 μB in the upper half and 1.0 μB in the rigid upper half, counting the slab's far faces.", "PBEsol found moments of up to 0.8 μB in the upper half and 0.6 μB in the rigid upper half, counting the slab's far faces."], "structure": {"about": "The relaxed slab. Its first 24 atoms and its next 24 are perfect crystal, which the lower and the upper lead continue.", "cell_A": [[9.3682, 0.0, 0.0], [-4.6841, 8.1131, 0.0], [0.0, 0.0, 39.0]], "atoms_A": [["Ru", 0.0, 0.0, 8.631], ["Ru", 0.0, 2.704, 8.631], ["Ru", 0.0, 5.409, 8.631], ["Ru", 4.684, 0.0, 8.631], ["Ru", 4.684, 2.704, 8.631], ["Ru", 4.684, 5.409, 8.631], ["Ru", -2.342, 6.761, 8.631], ["Ru", 2.342, 1.352, 8.631], ["Ru", 2.342, 4.057, 8.631], ["Ru", 2.342, 6.761, 8.631], ["Ru", 7.026, 1.352, 8.631], ["Ru", -2.342, 4.057, 8.631], ["Ru", -3.903, 6.761, 6.5], ["Ru", 0.781, 1.352, 6.5], ["Ru", 0.781, 4.057, 6.5], ["Ru", 0.781, 6.761, 6.5], ["Ru", 5.465, 1.352, 6.5], ["Ru", 5.465, 4.057, 6.5], ["Ru", -1.561, 5.409, 6.5], ["Ru", 3.123, 0.0, 6.5], ["Ru", 3.123, 2.704, 6.5], ["Ru", 3.123, 5.409, 6.5], ["Ru", 7.807, 0.0, 6.5], ["Ru", -1.561, 2.704, 6.5], ["Ru", 1.536, 3.107, 29.699], ["Ru", 1.536, 5.812, 29.699], ["Ru", 6.22, 0.403, 29.699], ["Ru", 6.22, 3.107, 29.699], ["Ru", -3.148, 5.812, 29.699], ["Ru", 1.536, 0.403, 29.699], ["Ru", 3.878, 1.755, 29.699], ["Ru", 3.878, 4.46, 29.699], ["Ru", 3.878, 7.164, 29.699], ["Ru", -0.806, 1.755, 29.699], ["Ru", -0.806, 4.46, 29.699], ["Ru", -0.806, 7.164, 29.699], ["Ru", 0.755, 4.46, 31.83], ["Ru", 0.755, 7.164, 31.83], ["Ru", 5.439, 1.755, 31.83], ["Ru", 5.439, 4.46, 31.83], ["Ru", -3.929, 7.164, 31.83], ["Ru", 0.755, 1.755, 31.83], ["Ru", 3.097, 3.107, 31.83], ["Ru", 3.097, 5.812, 31.83], ["Ru", 7.781, 0.403, 31.83], ["Ru", -1.587, 3.107, 31.83], ["Ru", -1.587, 5.812, 31.83], ["Ru", 3.097, 0.403, 31.83], ["Ru", -3.863, 6.887, 14.978], ["Ru", 0.729, 1.309, 14.933], ["Ru", 0.846, 4.025, 15.11], ["Ru", 0.741, 6.683, 15.115], ["Ru", 5.44, 1.407, 15.031], ["Ru", 5.464, 4.018, 14.965], ["Ru", -1.517, 5.422, 14.951], ["Ru", 3.083, 0.018, 15.096], ["Ru", 3.162, 2.642, 14.885], ["Ru", 3.086, 5.343, 15.163], ["Ru", 7.798, 0.074, 15.016], ["Ru", -1.521, 2.623, 15.01], ["Ru", 0.002, 0.002, 12.88], ["Ru", -0.015, 2.714, 12.902], ["Ru", 0.015, 5.396, 12.923], ["Ru", 0.017, 8.098, 12.928], ["Ru", 4.687, 2.723, 12.868], ["Ru", 4.671, 5.418, 12.926], ["Ru", -2.339, 6.755, 12.89], ["Ru", 2.344, 1.36, 12.84], ["Ru", 2.331, 4.08, 12.943], ["Ru", 2.34, 6.725, 12.961], ["Ru", 7.033, 1.351, 12.913], ["Ru", 7.011, 4.037, 12.844], ["Ru", 5.456, 6.754, 10.734], ["Ru", 0.765, 1.354, 10.755], ["Ru", 0.793, 4.057, 10.75], ["Ru", 0.783, 6.745, 10.784], ["Ru", 5.458, 1.351, 10.751], ["Ru", 5.459, 4.065, 10.738], ["Ru", -1.557, 5.406, 10.729], ["Ru", -1.561, 8.099, 10.78], ["Ru", 3.116, 2.714, 10.729], ["Ru", 3.118, 5.407, 10.767], ["Ru", 3.104, 8.1, 10.769], ["Ru", -1.564, 2.703, 10.747], ["Ru", 0.782, 4.465, 23.3], ["Ru", 0.741, 7.274, 23.302], ["Ru", 5.458, 1.744, 23.194], ["Ru", 5.453, 4.428, 23.388], ["Ru", -3.813, 7.158, 23.396], ["Ru", 0.783, 1.779, 23.338], ["Ru", 3.159, 3.152, 23.295], ["Ru", 3.103, 5.788, 23.401], ["Ru", 7.8, 0.472, 23.292], ["Ru", -1.621, 3.056, 23.348], ["Ru", -1.659, 5.871, 23.233], ["Ru", 3.111, 0.405, 23.299], ["Ru", 1.531, 3.115, 25.409], ["Ru", 1.531, 5.796, 25.483], ["Ru", 6.236, 0.407, 25.385], ["Ru", 6.224, 3.109, 25.451], ["Ru", -3.125, 5.807, 25.442], ["Ru", 1.532, 0.417, 25.435], ["Ru", 3.893, 1.754, 25.369], ["Ru", 3.876, 4.456, 25.436], ["Ru", 3.859, 7.176, 25.452], ["Ru", -0.835, 1.747, 25.476], ["Ru", -0.803, 4.456, 25.42], ["Ru", -0.796, 7.146, 25.383], ["Ru", 0.754, 4.461, 27.586], ["Ru", 0.753, 7.176, 27.582], ["Ru", 5.437, 1.748, 27.551], ["Ru", 5.438, 4.455, 27.593], ["Ru", -3.925, 7.158, 27.573], ["Ru", 0.765, 1.765, 27.586], ["Ru", 3.1, 3.101, 27.572], ["Ru", 3.1, 5.814, 27.58], ["Ru", 7.785, 0.408, 27.59], ["Ru", -1.583, 3.111, 27.574], ["Ru", -1.586, 5.812, 27.574], ["Ru", 3.107, 0.401, 27.544], ["Ru", -0.623, 3.153, 20.289], ["O", 1.825, 8.052, 20.271], ["O", 5.641, 4.508, 21.423], ["O", 3.974, 7.076, 22.144], ["Ru", 5.143, 2.897, 20.535], ["O", -0.048, 1.678, 19.123], ["O", 0.673, 3.023, 16.888], ["O", 1.107, 4.095, 20.067], ["Ru", -0.523, 1.385, 17.232], ["O", 3.865, 1.505, 16.43], ["O", 3.437, 3.44, 21.303], ["Ru", 1.386, 0.576, 19.767], ["Ru", 3.065, 0.764, 18.118], ["O", 2.805, 0.877, 21.273], ["O", -0.967, 4.337, 18.605], ["O", -2.793, 6.765, 21.731], ["O", -3.168, 6.54, 18.855], ["O", 2.764, 4.988, 17.196], ["O", 0.884, 6.696, 18.288], ["O", -1.025, 6.637, 16.445], ["Ru", 0.926, 4.762, 17.697], ["O", -0.746, 1.859, 21.946], ["O", 6.241, 0.102, 16.344], ["Ru", 1.452, 6.106, 20.142], ["O", 7.033, 4.01, 16.2], ["Ru", 6.544, 0.398, 18.292], ["O", 5.222, 3.972, 18.599], ["O", -0.874, 4.411, 22.053], ["Ru", 4.384, 5.759, 18.158], ["O", 3.588, 7.682, 17.807], ["O", 3.376, 5.826, 19.819], ["O", 4.857, 5.515, 16.228], ["Ru", 4.75, 0.511, 21.076], ["Ru", 6.926, 3.118, 17.969], ["O", 4.677, 1.275, 19.163], ["Ru", 1.76, 2.601, 21.111], ["O", -0.444, 6.697, 20.349], ["Ru", 5.07, 6.398, 20.502], ["O", 1.577, 5.875, 22.074], ["O", 1.567, 0.27, 16.579], ["O", 6.934, 2.563, 19.866], ["Ru", -1.133, 6.6, 18.476]]}, "run_times": ["r²SCAN relaxation of a bulk crystal, in our DFT code (2 atoms): 13 s on 8 vCPUs (AMD EPYC).", "r²SCAN relaxation of the bulk crystals on their common plane lattice, in our DFT code (2 atoms): 13 s on 16 vCPUs (AMD EPYC).", "melting and quenching of the film with the learned potentials PET-MAD-XS and PET-MAD (162 atoms): 968 s on 16 vCPUs (Intel Xeon).", "r²SCAN relaxation of the stack, in our DFT code, 6 runs (162 atoms): 55 to 186 s each on one H200.", "r²SCAN single point, in our DFT code, 30 runs (60 to 162 atoms): 41 to 452 s each on one H200.", "search for the weakest rigid cut with the learned potentials PET-MAD-XS and PET-MAD, 3 runs (162 atoms): 90 to 169 s each on 16 vCPUs (AMD EPYC, Intel Xeon).", "r²SCAN relaxation of one of the parted halves, in our DFT code, 9 runs (63 to 99 atoms): 11 to 76 s each on one H200.", "r²SCAN single point, in our DFT code (66 atoms): 50 s on one H100.", "PBEsol relaxation of a bulk crystal, in our DFT code (2 atoms): 8 s on 16 vCPUs (AMD EPYC).", "PBEsol single point, in our DFT code, 8 runs (60 to 102 atoms): 20 to 58 s each on one H200.", "RPBE relaxation of a bulk crystal, in our DFT code (2 atoms): 6 s on 16 vCPUs (AMD EPYC).", "RPBE single point, in our DFT code, 9 runs (60 to 162 atoms): 21 to 86 s each on one H200.", "PBEsol single point, in our DFT code (162 atoms): 64 s on one H100.", "r²SCAN transmission in our DFT code, 3 runs (294 atoms): 438 to 463 s each on one H200.", "PBEsol transmission in our DFT code (294 atoms): 450 s on one H200.", "LDA transmission in our DFT code (294 atoms): 848 s on one H200.", "r²SCAN transmission in our DFT code (294 atoms): 201 s on one H100."]}